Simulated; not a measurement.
{"material": "NbIr on α-Ga₂O₃(11-20)", "family": "contacts to zinc oxide and gallium oxide", "design": {"semiconductor": "alpha-Ga2O3", "face": "(11-20)", "contact": "NbIr"}, "name": "NbIr on α-Ga₂O₃(11-20)", "semiconductor": "alpha-Ga2O3", "semiconductor_face": "(11-20)", "contact": "NbIr", "contact_structure": "relaxed from COD 2310164", "contact_space_group": "P4/mmm", "spin": "none, so any magnetic order is left out", "terminating_element": null, "segregated_element": null, "method": "Periodic cells of alternating semiconductor and contact, each with two interfaces and its own orientation of the contact, which takes the strain. The learned potential PET-MAD chose each cell's endings and arrangement. Our DFT code then relaxed all but the semiconductor's middle in r²SCAN (PAW, 480 eV). A barrier joins r²SCAN's Fermi level to the bulk's HSE06 band edges through the electrostatic potential in that middle, with spin–orbit coupling in the valence edge. It and the interface energy are means of the cell's two interfaces. The interface energy is against the bulk semiconductor and the strained contact, whose strain energy is the learned potential's, at the chemical potentials given, which are in the middle of any range that is left free, and against the pure element for any added atoms. That with no reservoir has each cell at the potentials that favour it least, of those that the two crystals allow. A relaxation has settled once its forces are under 0.12 eV/Å and the next step promises under 0.03 eV, or once they are under 0.35 eV/Å and two steps have gained under 0.03 eV.", "check_against_measurements": {"summary": "This method failed its comparison with measurements on such contacts. Against published electron barriers of 28 contacts on ZnO and β-Ga₂O₃, it was 0.57 eV off (root mean square), and 0.28 eV too low on average. The difference between two contacts was 0.75 eV off, which is worse than the 0.25 eV of predicting none, as it makes barriers vary with the metal far more than measured ones do. Compounds and interface energies are unchecked. That comparison came before the search was made to favour stoichiometric faces, and a rerun of most of its cases was still worse than predicting none. The calculated gaps of ZnO and β-Ga₂O₃ are only 2.50 and 4.19 eV, against a measured 3.35 (as quoted in Allen's thesis, University of Canterbury, 2008) and 4.88 (as quoted by Mock et al., Physical Review B 96, 245205, 2017), so hole barriers are probably too low. So these values are this method's, and aren't known to be a real contact's.", "properties": {}}, "notes": ["every interface is clean and at 0 K; the search lets the outer 3 to 4 Å of each crystal mix, which for a reactive metal can take up most or all of the contact, as that may be only 11 Å thick", "the search is short and can miss the lowest arrangement, and the barriers have no image lowering or band bending", "the k-mesh is shifted to leave out the zone's centre, so states at a band's very edge aren't sampled; a negative barrier means that the Fermi level lies in the band, and its size is rough", "VASP supplied the band edges' small steps from the k-mesh to the true extrema, and the spin–orbit shift", "in choosing the cells, any more or less O than a stoichiometric face has was priced at whichever end of the semiconductor's range of chemical potentials favours it least"], "caution": "Some of these results are doubtful; see the notes after them.", "electron_barrier_eV": 0.92, "hole_barrier_eV": 3.7, "hse06_band_gap_eV": 4.62, "interface_energy_J_per_m2": -1.75, "interface_energy_with_no_reservoir_J_per_m2": 0.39, "values_are": "means over the cells", "cells_without_a_result": 0, "barrier_standard_error_eV": 0.27, "barrier_standard_error_is": "from the 0.27 eV by which such a contact's cells usually scatter", "chemical_potentials_against_the_elements_eV": {"Ga": -2.59, "O": -1.72, "Nb": -0.59, "Ir": -0.59}, "cells": [{"contact_face": "(101)", "contact_strains_percent": [0.6, -6.9], "area_angstrom2": 38.7, "formula": "Ga32Ir18Nb18O54", "electron_barrier_eV": 0.92, "hole_barrier_eV": 3.7, "interface_energy_J_per_m2": -1.75, "k_mesh": [6, 4, 1], "largest_force_eV_per_angstrom": 0.021, "relaxation_settled": true, "thickest_mixed_layer_angstrom": 0.0, "contact_atoms": 36, "contact_atoms_over_3.6_angstrom_from_the_semiconductors": 24, "structure_from_the_learned_potential": {"lattice_angstrom": [[5.325, 0.0, 0.0], [0.659, 7.264, 0.0], [-0.724, -2.104, 35.93]], "species": ["Nb", "Nb", "Nb", "Ir", "Ir", "Ir", "Ir", "Ir", "Ir", "Nb", "Nb", "Nb", "O", "O", "O", "O", "O", "O", "Ga", "Ga", "Ga", "Ga", "O", "O", "O", "O", "O", "O", "Ga", "Ga", "Ga", "Ga", "O", "O", "O", "O", "O", "O", "Ga", "Ga", "Ga", "Ga", "O", "O", "O", "O", "O", "O", "Ga", "Ga", "Ga", "Ga", "O", "O", "O", "O", "O", "O", "Ga", "Ga", "Ga", "Ga", "O", "O", "O", "O", "O", "O", "Ga", "Ga", "Ga", "Ga", "O", "O", "O", "O", "O", "O", "Ga", "Ga", "Ga", "Ga", "O", "O", "O", "O", "O", "O", "Ga", "Ga", "Ga", "Ga", "O", "O", "O", "O", "O", "O", "Nb", "Nb", "Nb", "Ir", "Ir", "Ir", "Ir", "Ir", "Ir", "Nb", "Nb", "Nb", "Nb", "Nb", "Nb", "Ir", "Ir", "Ir", "Nb", "Nb", "Nb", "Ir", "Ir", "Ir"], "cartesian_positions_angstrom": [[3.884, 5.896, -14.532], [1.667, 1.05, -14.527], [5.434, 3.472, -14.528], [4.35, 1.066, -13.959], [2.792, 3.485, -13.95], [1.249, 5.906, -13.946], [4.763, 4.763, -12.255], [0.987, 2.323, -12.243], [3.237, 7.176, -12.24], [5.842, 7.148, -11.52], [2.034, 4.698, -11.511], [3.61, 2.322, -11.49], [2.238, 6.51, -10.489], [3.792, 4.178, -10.465], [5.363, 1.703, -10.422], [2.823, 1.779, -9.669], [1.177, 4.272, -9.574], [5.17, 6.6, -9.534], [4.66, 4.699, -8.83], [1.374, 2.548, -8.75], [4.25, 1.049, -8.67], [1.691, 6.227, -8.661], [4.803, 2.906, -8.022], [0.868, 0.74, -7.977], [3.199, 5.448, -7.823], [0.517, 5.433, -7.252], [2.147, 2.924, -7.016], [3.53, 0.696, -6.972], [4.036, 2.593, -6.243], [4.356, 6.19, -6.238], [1.97, 4.663, -6.222], [1.647, 1.06, -6.213], [3.878, 4.355, -5.507], [2.443, 6.534, -5.511], [5.492, 1.822, -5.275], [2.829, 1.822, -4.735], [1.202, 4.339, -4.512], [5.115, 6.55, -4.518], [1.357, 2.582, -3.738], [4.298, 1.05, -3.738], [4.627, 4.682, -3.738], [1.687, 6.214, -3.738], [0.873, 0.713, -2.982], [4.781, 2.919, -2.982], [3.157, 5.448, -2.76], [5.819, 5.448, -2.225], [3.536, 0.713, -2.003], [2.119, 2.919, -2.003], [4.349, 6.214, -1.246], [1.965, 4.682, -1.246], [1.635, 1.05, -1.246], [4.019, 2.582, -1.246], [3.865, 4.345, -0.489], [2.449, 6.551, -0.489], [5.49, 1.816, -0.267], [2.827, 1.816, 0.267], [1.203, 4.345, 0.489], [5.111, 6.551, 0.489], [1.357, 2.582, 1.246], [4.298, 1.05, 1.246], [4.627, 4.682, 1.246], [1.687, 6.214, 1.246], [0.873, 0.713, 2.003], [4.781, 2.919, 2.003], [3.157, 5.448, 2.225], [0.494, 5.448, 2.76], [3.536, 0.713, 2.982], [2.119, 2.919, 2.982], [4.349, 6.214, 3.738], [1.965, 4.682, 3.738], [1.635, 1.05, 3.738], [4.019, 2.582, 3.738], [3.862, 4.346, 4.517], [2.45, 6.557, 4.513], [5.487, 1.808, 4.736], [2.826, 1.81, 5.275], [1.21, 4.361, 5.512], [5.099, 6.541, 5.507], [1.346, 2.571, 6.214], [1.682, 6.234, 6.223], [4.62, 4.705, 6.236], [4.282, 1.039, 6.245], [4.787, 2.936, 6.973], [0.846, 0.708, 7.016], [3.135, 5.461, 7.252], [5.778, 5.447, 7.821], [2.124, 2.892, 7.978], [3.513, 0.725, 8.022], [4.067, 2.584, 8.67], [1.961, 4.67, 8.662], [1.619, 1.083, 8.75], [4.318, 6.197, 8.828], [3.806, 4.296, 9.536], [2.474, 6.623, 9.575], [0.168, 1.852, 9.667], [2.954, 1.928, 10.421], [5.184, 6.717, 10.464], [1.415, 4.384, 10.49], [4.708, 1.311, 11.49], [1.618, 6.2, 11.512], [3.136, 3.75, 11.52], [0.42, 3.72, 12.244], [2.009, 1.308, 12.247], [4.218, 6.132, 12.259], [2.408, 4.989, 13.952], [0.204, 0.147, 13.956], [3.972, 2.566, 13.963], [2.888, 0.157, 14.536], [1.33, 2.58, 14.538], [5.098, 4.996, 14.542], [1.63, 6.221, 16.461], [3.185, 3.8, 16.461], [4.741, 1.38, 16.462], [4.292, 6.214, 17.049], [0.522, 3.792, 17.051], [2.077, 1.37, 17.048], [5.064, 5.001, 19.476], [1.294, 2.58, 19.477], [2.848, 0.158, 19.475], [2.404, 5.006, 18.889], [3.959, 2.584, 18.89], [0.189, 0.164, 18.891]]}, "structure_relaxed_in_r2scan": {"lattice_angstrom": [[5.325, 0.0, 0.0], [0.659, 7.264, 0.0], [-0.764, -2.083, 35.949]], "species": ["Nb", "Nb", "Nb", "Ir", "Ir", "Ir", "Ir", "Ir", "Ir", "Nb", "Nb", "Nb", "O", "O", "O", "O", "O", "O", "Ga", "Ga", "Ga", "Ga", "O", "O", "O", "O", "O", "O", "Ga", "Ga", "Ga", "Ga", "O", "O", "O", "O", "O", "O", "Ga", "Ga", "Ga", "Ga", "O", "O", "O", "O", "O", "O", "Ga", "Ga", "Ga", "Ga", "O", "O", "O", "O", "O", "O", "Ga", "Ga", "Ga", "Ga", "O", "O", "O", "O", "O", "O", "Ga", "Ga", "Ga", "Ga", "O", "O", "O", "O", "O", "O", "Ga", "Ga", "Ga", "Ga", "O", "O", "O", "O", "O", "O", "Ga", "Ga", "Ga", "Ga", "O", "O", "O", "O", "O", "O", "Nb", "Nb", "Nb", "Ir", "Ir", "Ir", "Ir", "Ir", "Ir", "Nb", "Nb", "Nb", "Nb", "Nb", "Nb", "Ir", "Ir", "Ir", "Nb", "Nb", "Nb", "Ir", "Ir", "Ir"], "cartesian_positions_angstrom": [[3.888, 5.904, -14.504], [1.663, 1.056, -14.491], [5.433, 3.478, -14.5], [4.335, 1.06, -14.0], [2.779, 3.482, -13.971], [1.236, 5.9, -13.981], [4.751, 4.754, -12.266], [0.966, 2.313, -12.252], [3.225, 7.169, -12.25], [5.832, 7.142, -11.515], [2.019, 4.694, -11.5], [3.59, 2.307, -11.475], [2.219, 6.502, -10.479], [3.789, 4.179, -10.463], [5.328, 1.687, -10.394], [2.813, 1.788, -9.632], [1.177, 4.282, -9.527], [5.164, 6.588, -9.494], [4.655, 4.705, -8.835], [1.36, 2.545, -8.739], [4.244, 1.049, -8.668], [1.678, 6.218, -8.654], [4.801, 2.914, -7.998], [0.867, 0.733, -7.952], [3.193, 5.446, -7.788], [0.516, 5.436, -7.214], [2.14, 2.917, -6.986], [3.532, 0.7, -6.949], [4.037, 2.594, -6.249], [4.358, 6.189, -6.238], [1.971, 4.665, -6.225], [1.646, 1.058, -6.215], [3.874, 4.348, -5.482], [2.449, 6.539, -5.482], [5.49, 1.822, -5.251], [2.829, 1.822, -4.709], [1.205, 4.343, -4.493], [5.114, 6.547, -4.496], [1.357, 2.582, -3.738], [4.298, 1.05, -3.738], [4.627, 4.682, -3.738], [1.687, 6.214, -3.738], [0.873, 0.713, -2.982], [4.781, 2.919, -2.982], [3.157, 5.448, -2.76], [5.819, 5.448, -2.225], [3.536, 0.713, -2.003], [2.119, 2.919, -2.003], [4.349, 6.214, -1.246], [1.965, 4.682, -1.246], [1.635, 1.05, -1.246], [4.019, 2.582, -1.246], [3.865, 4.345, -0.489], [2.449, 6.551, -0.489], [5.49, 1.816, -0.267], [2.827, 1.816, 0.267], [1.203, 4.345, 0.489], [5.111, 6.551, 0.489], [1.357, 2.582, 1.246], [4.298, 1.05, 1.246], [4.627, 4.682, 1.246], [1.687, 6.214, 1.246], [0.873, 0.713, 2.003], [4.781, 2.919, 2.003], [3.157, 5.448, 2.225], [0.494, 5.448, 2.76], [3.536, 0.713, 2.982], [2.119, 2.919, 2.982], [4.349, 6.214, 3.738], [1.965, 4.682, 3.738], [1.635, 1.05, 3.738], [4.019, 2.582, 3.738], [3.863, 4.349, 4.496], [2.447, 6.553, 4.493], [5.488, 1.81, 4.709], [2.827, 1.81, 5.251], [1.203, 4.357, 5.482], [5.104, 6.547, 5.482], [1.347, 2.574, 6.215], [1.682, 6.231, 6.226], [4.62, 4.706, 6.238], [4.282, 1.038, 6.248], [4.786, 2.931, 6.949], [0.854, 0.715, 6.986], [3.137, 5.459, 7.214], [5.786, 5.449, 7.788], [2.127, 2.898, 7.952], [3.518, 0.718, 7.998], [4.075, 2.582, 8.669], [1.976, 4.677, 8.654], [1.634, 1.086, 8.738], [4.324, 6.191, 8.836], [3.815, 4.308, 9.494], [2.477, 6.613, 9.527], [0.182, 1.843, 9.632], [2.992, 1.945, 10.395], [5.19, 6.717, 10.463], [1.436, 4.393, 10.479], [4.73, 1.325, 11.475], [1.635, 6.202, 11.501], [3.147, 3.753, 11.516], [0.43, 3.726, 12.251], [2.029, 1.318, 12.253], [4.228, 6.141, 12.266], [2.419, 4.995, 13.982], [0.216, 0.149, 13.972], [3.985, 2.571, 14.0], [2.888, 0.153, 14.5], [1.333, 2.575, 14.492], [5.092, 4.991, 14.504], [1.611, 6.229, 16.492], [3.167, 3.803, 16.492], [4.725, 1.388, 16.489], [4.272, 6.221, 17.055], [0.504, 3.799, 17.055], [2.058, 1.377, 17.057], [5.05, 5.011, 19.458], [1.281, 2.584, 19.458], [2.833, 0.162, 19.461], [2.389, 5.015, 18.894], [3.946, 2.593, 18.894], [0.175, 0.173, 18.893]]}}], "notes_on_the_results": {"notes": ["in cell 1 the two interfaces together hold much more O than the semiconductor's formula gives, as the search could add and remove atoms; a real contact with less O to draw on could have another barrier", "a negative interface energy may mean that the two crystals gain by reacting, or may come from where a free chemical potential was put in its range. The barrier is that of the arrangements found, and another search could give a different one", "the search could add or remove atoms at the chemical potentials given, as if from a reservoir, and the interface energy includes what that gained; had the two crystals been their only source, with pure elements left over, the same cells would give 0.39 J/m², or less if those elements reacted in turn"]}, "run_times": ["structure search with the learned potential PET-MAD (122 atoms): 810 s on 16 vCPUs (AMD EPYC).", "r²SCAN relaxation in our DFT code (122 atoms): 479 s on 16 vCPUs (Intel Xeon).", "r²SCAN single point in our DFT code (122 atoms): 629 s on 16 vCPUs (Intel Xeon)."]}